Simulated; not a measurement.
{"formula": "Zr5CrSb2", "space_group": "I4/mcm", "property": "magnetocrystalline anisotropy and orbital moments", "method": {"name": "r²SCAN with spin–orbit coupling, in the projected form, by second variation, summed by tetrahedra", "program": "dft", "known_error": "On 20 ferromagnetic metals in our tests, given their measured structures and orders, it had the measured easy direction for 16 and the anisotropy constant within a factor of two for 10, but another order can reverse its sign. r²SCAN has no unique form for spins that can tilt. On 60 random magnets with small cells, in the DFT code but with smearing, older PAW data and coarser k-meshes, the spin–orbit part in its multicollinear form, which we trust less, differed from the projected form's by a median of 21%, and had the other sign for 6. In the projected form, second variation came within 10% of self-consistent runs for 56 of the 58 of those that had both."}, "notes": ["The anisotropy is for 0 K, and includes the dipolar energy. We haven't tested the orbital moments against measurements.", "The remaining notes are on the crystal's structure and ground state.", "r²SCAN puts the magnetic metals Cr, Fe and Co too low in energy beside many of their compounds, so one that has been made can seem unstable, most of all where that element is among its competing phases.", "r²SCAN can give a metal moments that are too large, or that the real one lacks, and can choose the wrong order."], "structure": {"cell": {"a": 11.163, "c": 5.559}, "sites": [["Zr", "4b", 0, 0.5, 0.25], ["Zr", "16k", 0.0762, 0.2099, 0], ["Cr", "4a", 0, 0, 0.25], ["Sb", "8h", 0.1622, 0.6622, 0]], "relaxed_in": "r²SCAN", "starting_structure": "a calculated one from the Materials Project"}, "values": {"anisotropy_constant_MJ_per_m3": -0.15, "anisotropy_energy_meV_per_magnetic_atom": -0.16, "easy_plane_at_right_angles_to": "c", "direction_is_clear_of_the_k_point_error": true, "orbital_moments_μB": {"spins along c": {"Cr": -0.044}, "spins along a": {"Cr": -0.034}}}, "ground_state": {"method": "r²SCAN", "program": "dft", "energy_above_hull_meV_per_atom": 33, "magnetic_order": "antiferromagnetic"}, "notes_on_the_results": {"notes": ["In the calculated order, spins are opposed in all of the Cr–Cr pairs at 2.78 Å. The real crystal's pattern can be another.", "Spin–orbit coupling is added to the collinear state by second variation. In r²SCAN the spin moments within atomic spheres are Cr ±2.84 μB.", "The spins lie in the plane at right angles to c. Along c they cost 0.163 meV per magnetic atom more, so K = −0.151 MJ/m³, to within about 0.045 from the k-points and how they are summed.", "In meV per magnetic atom, the energy along a less that along c is made of −0.116 from spin–orbit coupling in second variation with smearing, +0.009 from removing the smearing and −0.055 from the dipolar fields between the atoms (without a sample's shape). Half the change in each element's spin–orbit energy is Zr −0.047, Cr −0.002, Sb −0.061. That splits what two elements cause together equally between them, and would add up to the first part if second order were exact.", "Orbital moments are means over a site's atoms, projected on orthogonalised (Löwdin) atomic orbitals, in second variation, and positive where parallel to the atom's spin.", "The dipolar part is summed over the spin density of the run without spin–orbit coupling. It leaves out each atom's field on itself, taking an atom to be all the points that lie nearest to it. With touching spheres as the atoms, it would be −0.056 meV per magnetic atom, in place of −0.055.", "In its projected form, r²SCAN sees the spin density only along the direction that is being tested, so a tilt of the spins away from that direction has no exchange field.", "The finest k-mesh has 1,536 points. The directions' energies are summed on it by tetrahedra, which have no smearing but converge more slowly with the k-mesh. The density, the spin and orbital moments and the elements' shares have a Gaussian smearing of 0.1 eV. The PAW data and the cutoff, of 528 eV, are the defaults of the DFT code."]}, "run_times": {"this_property": ["r²SCAN single point (16 atoms, 192 k-points, spin-polarised): 57 s on 8 vCPUs (Intel Xeon).", "NumPy and SciPy, dipolar sum over the spin density: 8 s on 8 vCPUs (Intel Xeon).", "r²SCAN single point with force-theorem magnetic anisotropy, continued from the converged state (16 atoms, 192 k-points, 1,536-point k-mesh for the non-self-consistent bands, spin-polarised): 7.6 min on 8 vCPUs (Intel Xeon).", "Together these used 69 vCPU-minutes."]}}